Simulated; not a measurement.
{"formula": "V2Fe3Ru3", "space_group": "R3m", "property": "electric field gradients and quadrupole couplings", "method": {"name": "r²SCAN", "program": "dft", "known_error": "In our tests on 74 crystals, none a known magnet or with a U, 83 quadrupole couplings lay typically 10% from the measured ones, but small ones can be far off, and in four salts with nearly degenerate d orbitals Fe's Mössbauer splittings were mostly 1.6 to 3 times too large."}, "notes": ["The gradients are for atoms at rest. Vzz is the tensor's principal value of largest size. A coupling is the size of eQVzz/h, for the isotope's tabulated quadrupole moment Q (Stone, IAEA, INDC(NDS)-0833, 2021). A site's number counts its element's sites in the structure's order.", "The gradients are those of the magnetic state, whose order, uneven filling of the orbitals or slight distortion can give a site a gradient or an asymmetry that the structure's symmetry forbids. Where it makes a site's atoms differ, the largest is given. An NQR line leaves out the hyperfine field of that order, which would split it.", "The remaining notes are on the crystal's structure and ground state.", "r²SCAN puts the magnetic metals Cr, Fe and Co too low in energy beside many of their compounds, so one that has been made can seem unstable, most of all where that element is among its competing phases.", "r²SCAN can give a metal moments that are too large, or that the real one lacks, and can choose the wrong order."], "caution": "The crystal's structure or ground state is in some doubt; see the notes after the results.", "structure": {"cell": {"a": 4.186, "c": 20.489}, "sites": [["V", "3a", 0, 0, 0], ["V", "3a", 0, 0, 0.4983], ["Fe", "3a", 0, 0, 0.124], ["Fe", "3a", 0, 0, 0.2469], ["Fe", "3a", 0, 0, 0.7507], ["Ru", "3a", 0, 0, 0.3748], ["Ru", "3a", 0, 0, 0.6246], ["Ru", "3a", 0, 0, 0.8736]], "relaxed_in": "r²SCAN", "starting_structure": "a calculated one from the Alexandria database"}, "values": {"sites": {"V1": {"Vzz_1e21_V_per_m2": 0.54, "asymmetry": 0.0, "Vzz_axis": "along c (along its bonds to Fe and Ru)", "isotope": "51V", "quadrupole_coupling_size_MHz": 0.678, "highest_NQR_line_MHz": 0.145}, "V2": {"Vzz_1e21_V_per_m2": -0.5, "asymmetry": 0.0, "Vzz_axis": "along c (towards a neighbouring Ru)", "isotope": "51V", "quadrupole_coupling_size_MHz": 0.623, "highest_NQR_line_MHz": 0.134}, "Fe1": {"Vzz_1e21_V_per_m2": -0.3, "asymmetry": 0.0}, "Fe2": {"Vzz_1e21_V_per_m2": -0.2, "asymmetry": 0.0}, "Fe3": {"Vzz_1e21_V_per_m2": 0.23, "asymmetry": 0.0}, "Ru1": {"Vzz_1e21_V_per_m2": 0.67, "asymmetry": 0.0, "isotope": "101Ru", "quadrupole_coupling_size_MHz": 7.4, "highest_NQR_line_MHz": 2.22}, "Ru2": {"Vzz_1e21_V_per_m2": 0.55, "asymmetry": 0.0, "isotope": "101Ru", "quadrupole_coupling_size_MHz": 6.1, "highest_NQR_line_MHz": 1.83}, "Ru3": {"Vzz_1e21_V_per_m2": -0.66, "asymmetry": 0.0, "isotope": "101Ru", "quadrupole_coupling_size_MHz": 7.35, "highest_NQR_line_MHz": 2.21}}}, "ground_state": {"method": "r²SCAN", "program": "dft", "energy_above_hull_meV_per_atom": 15, "magnetic_order": "ferrimagnetic"}, "notes_on_the_results": {"notes": ["By Löwdin's projections, V1's d orbitals hold 3.82 electrons, and dxy + dx²−y² − (dxz + dyz)/2 − dz² is −0.02, with z along the axis of Vzz; V2's d orbitals hold 3.86 electrons, and dxy + dx²−y² − (dxz + dyz)/2 − dz² is +0.01, with z along the axis of Vzz. These counts move charge from anions to cations, so they compare only between sites with like neighbours, and to about 0.03 electron. A positive imbalance makes Vzz more positive, but uneven p orbitals, which aren't counted, often outweigh it.", "At Fe1, Fe2, Fe3, Ru1, Ru2 and Ru3, a coarser mesh of k-points may change the gradient by up to a quarter, or by 0.04 × 10²¹ V/m² where it is small.", "The remaining notes are on the crystal's structure and ground state.", "The ground state leaves out spin–orbit coupling, which is strong on Ru, and can change or remove the moments, and with them the order and any gap."]}, "run_times": {"this_property": ["r²SCAN single point with electric field gradients, 2 runs (8 atoms, spin-polarised): 1.7 min (2,048 k-points) and 2.6 min (4,000 k-points) on 16 vCPUs (AMD EPYC).", "r²SCAN single point (8 atoms, 864 k-points, spin-polarised): 2.6 min on 4 vCPUs (AMD EPYC).", "Together these used 79 vCPU-minutes."]}}